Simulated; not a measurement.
{"material": "amorphous Sn₇₁Zn₂₂Ga₇ oxide", "nominal_atomic_percent": {"Ga": 2.55, "O": 63.57, "Sn": 25.87, "Zn": 8.01}, "how_its_cells_were_made": "The learned potential PET-MAD-S 1.6 cooled 6 melts of about 99 atoms (starting temperature 3400 to 3600 K) at 75 to 80 K/ps, with its pressure corrected to DFT's, to 45% of their starting temperature, and then to 300 K in a few ps. VASP, in r²SCAN+rVV10 without spin, then relaxed each glass's atoms and volume at 0 K. Springs kept the hot anions from pairing. So fast a quench leaves more disorder than a real glass has, and the composition may really crystallise or unmix.", "cell": "Number 6 of 6. One cell's values scatter about the glass's.", "atoms_in_the_cell": {"Ga": 2, "O": 63, "Sn": 26, "Zn": 8}, "structure": {"method": "A learned potential's quench, last relaxed in r²SCAN+rVV10 by our DFT code.", "cubic_cell_side_angstrom": 10.781, "positions_angstrom": {"Ga": [[8.3, 3.19, 2.75], [2.57, 5.55, 3.82]], "O": [[3.31, 7.27, 6.68], [5.71, 4.86, 6.83], [1.72, 1.09, 5.22], [4.99, 9.21, 2.24], [1.63, 4.35, 2.82], [8.03, 2.91, 7.71], [8.26, 10.37, 9.88], [3.23, 7.97, 0.16], [4.6, 5.54, 9.2], [1.28, 10.35, 9.6], [5.63, 8.0, 6.02], [4.83, 2.6, 9.3], [0.25, 6.46, 1.03], [6.81, 7.54, 3.44], [2.71, 8.71, 4.22], [0.97, 8.59, 2.36], [3.95, 2.85, 3.83], [2.82, 10.35, 1.31], [8.53, 7.84, 5.59], [8.94, 1.48, 2.67], [1.26, 6.29, 4.86], [3.15, 10.16, 7.32], [9.24, 4.16, 1.43], [10.53, 6.12, 7.9], [10.15, 2.18, 5.55], [6.08, 9.19, 10.71], [4.78, 8.42, 8.58], [1.95, 5.21, 10.23], [10.08, 8.16, 10.17], [6.58, 1.04, 0.68], [9.66, 1.75, 10.5], [7.82, 10.48, 5.4], [9.85, 7.07, 3.33], [10.42, 9.99, 4.35], [8.81, 8.96, 7.9], [8.26, 7.02, 0.99], [7.02, 2.61, 4.96], [7.01, 7.18, 8.44], [4.85, 10.56, 4.95], [3.95, 10.76, 9.78], [6.75, 3.75, 1.84], [10.4, 10.34, 0.82], [2.0, 2.49, 0.02], [8.53, 5.34, 6.24], [6.65, 5.07, 4.08], [4.82, 2.13, 6.39], [8.28, 9.42, 1.88], [4.07, 4.18, 0.99], [1.28, 1.57, 2.38], [10.4, 0.15, 7.46], [1.66, 7.6, 8.77], [5.79, 6.33, 1.04], [0.47, 8.35, 6.29], [2.49, 1.91, 8.0], [7.07, 3.79, 10.04], [4.31, 1.68, 1.46], [0.21, 3.03, 8.34], [6.13, 0.08, 7.82], [3.38, 6.57, 2.36], [9.26, 5.14, 9.83], [9.2, 4.29, 3.98], [4.15, 5.42, 4.63], [2.23, 4.71, 7.34]], "Sn": [[5.15, 6.67, 7.58], [9.96, 8.18, 1.46], [0.82, 1.65, 6.87], [4.85, 10.64, 0.79], [6.68, 8.17, 1.53], [9.47, 9.63, 6.09], [2.8, 2.91, 2.07], [8.65, 3.42, 5.84], [3.84, 6.02, 0.18], [0.26, 6.39, 9.83], [1.46, 6.55, 6.95], [7.76, 5.18, 0.56], [4.34, 1.02, 8.07], [5.59, 2.86, 0.44], [6.8, 9.21, 8.79], [8.28, 6.22, 4.41], [5.31, 3.83, 5.1], [2.99, 8.56, 2.16], [10.09, 9.92, 9.24], [0.65, 8.21, 4.31], [2.95, 9.07, 9.14], [2.14, 3.62, 9.01], [9.19, 3.21, 9.29], [3.92, 9.02, 5.82], [8.54, 0.49, 0.96], [1.27, 0.67, 0.56]], "Zn": [[5.33, 6.13, 3.15], [0.06, 1.1, 3.87], [6.08, 3.77, 8.31], [10.67, 5.06, 2.34], [6.4, 0.86, 5.85], [6.88, 8.91, 4.85], [8.7, 6.85, 7.5], [3.57, 1.25, 4.87]]}}, "density": {"method": "The volume that VASP's r²SCAN+rVV10 gave after the learned potential's quench.", "known_error": "It was 4% from the measured density (root mean square) in 45 oxide glasses and dense films.", "g_per_cm3": 6.3}, "thermal_conductivity": {"method": "Calculated by the harmonic theory of Allen and Feldman, in r²SCAN+rVV10 without spin, by our plane-wave PAW DFT code. That relaxed the cell's atoms again at its volume, to 0.003 eV/Å, and found its force constants by perturbation theory, at 500 eV and Γ. They were interpolated to 4×4×4 wavevectors, with the long-ranged forces of the Born charges. A mode's diffusivity sums its couplings to the others by the heat flux, and we gave that sum's delta function a Gaussian's standard deviation of 1.1 meV, which is four spacings of the lower half of the modes. The modes have Bose–Einstein statistics, and the structure is frozen at every temperature. Anharmonicity, the long free paths of sound waves, any electrons' heat and a film's interfaces are left out.", "known_error": "It usually reads low, and it failed its check on films. For about 55 bulk oxide glasses at room temperature, it gave a median 0.8 of the measured value, and 0.65 to 1.1 for eight in ten. About a quarter of those were measured as diffusivities, which we multiplied by our own heat capacities. For 19 oxide and nitride films the median was 0.8 too, but that range was 0.5 to 1.6, and it predicted the changes between one laboratory's films no better than assuming none. In–Zn and In–Ga–Zn oxides read 0.45 to 0.75, and no oxide of Hf or Zr could be checked. Other temperatures are nearly unchecked, and the cold values can be much lower still, as Si₃N₄'s was at 100 K.", "at_300_k_w_per_m_k": 0.815, "along_x_y_and_z_at_300_k_w_per_m_k": [0.785, 0.847, 0.812], "by_temperature_w_per_m_k": {"100 K": 0.441, "150 K": 0.588, "200 K": 0.691, "250 K": 0.763, "300 K": 0.815, "400 K": 0.879, "500 K": 0.914, "600 K": 0.936}}, "dielectric_response": {"method": "Perturbation theory in r²SCAN+rVV10 by our DFT code, on a shifted 2×2×2 mesh, with the ions' part from the harmonic modes at Γ. One soft mode can dominate that part in a cell.", "known_error": "These weren't themselves checked against measurements. In 356 oxide cells both constants were a median 2% above those of a method in VASP, whose static constant erred by about 25% against measured oxides. That one was 1.6 to 1.8 times too high for five of nine films with much La or Zr, and only 0.4 to 0.6 of the four highest measured constants, those of Nb₂O₅, SrTa₂O₆, LaLuO₃ and a bismuth borate.", "electronic_dielectric_constant": 4.21, "static_dielectric_constant": 13.7, "mean_born_charges_e": {"Ga": 2.91, "O": -2.06, "Sn": 4.08, "Zn": 2.25}}, "run_times": ["r²SCAN+rVV10 relaxation, perturbation theory with a field and Allen–Feldman sums in our DFT code (99 atoms): 697 s on 16 vCPUs (AMD EPYC)."]}